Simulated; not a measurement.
{"formula": "Ti4CoRh3", "space_group": "P4/mmm", "property": "magnetic ground state among collinear orders", "method": {"name": "r²SCAN", "program": "dft", "known_error": "On metals of V to Ni other than oxides and halides in our tests, it told rightly whether a magnet has a net moment or is an antiferromagnet in 82 of 96, made strong magnets' net moments 14% too large on average, and gave moments to 13 of 22 that have no magnetic order. Its competing phases and elements may have used any of our builds. Put on one zero, their energies agreed within 0.13 meV per atom in nine of ten, but about one magnetic run in fifty ended in another state."}, "notes": ["The moments are spins alone, and a site's is that within a sphere whose radius is about 0.4 of its atom's shortest bond.", "A label such as Ti1 counts that element's sites, in the structure's order.", "The polarisation is averaged over about 0.1 eV.", "Moments that are too large can reverse the polarisation's sign, as they do in iron.", "r²SCAN puts the magnetic metals Cr, Fe and Co too low in energy beside many of their compounds, so one that has been made can seem unstable, most of all where that element is among its competing phases.", "In our tests r²SCAN made most magnetic metals' net moments too large, a few by over half. A weak moment can be several times too large, and even a large one may not be real."], "caution": "Some of these results are doubtful; see the notes after them.", "structure": {"cell": {"a": 2.976, "c": 12.991}, "sites": [["Ti", "2g", 0, 0, 0.1153], ["Ti", "2g", 0, 0, 0.371], ["Co", "1c", 0.5, 0.5, 0], ["Rh", "1d", 0.5, 0.5, 0.5], ["Rh", "2h", 0.5, 0.5, 0.2403]], "relaxed_in": "r²SCAN", "starting_structure": "a calculated one from the Alexandria database"}, "values": {"magnetic_order": "ferromagnetic", "kind_of_order_is_decided_in_this_method": true, "net_moment_μB_per_formula_unit": 0.71, "magnetisation_T": 0.072, "site_moments_μB": {"Ti1": -0.11, "Ti2": -0.09, "Co": 1.48, "Rh1": -0.13}, "spin_polarisation_at_fermi_level_percent": 17, "list_of_orders": [{"order": "parallel spins", "energy_meV_per_magnetic_atom": 0}, {"order": "spins opposed in none of the Co–Co pairs at 2.97 Å, none at 4.20 Å and all at 13.03 Å", "energy_meV_per_magnetic_atom": 13.6}, {"order": "spins opposed in 1/4 of the Co–Co pairs at 2.97 Å, half at 4.20 Å and none at 13.03 Å", "energy_meV_per_magnetic_atom": 21}, {"order": "spins opposed in half of the Co–Co pairs at 2.97 Å, half at 4.20 Å and none at 13.03 Å", "energy_meV_per_magnetic_atom": 47}, {"order": "spins opposed in all of the Co–Co pairs at 2.97 Å, none at 4.20 Å and none at 13.03 Å", "energy_meV_per_magnetic_atom": 77}]}, "ground_state": {"method": "r²SCAN", "program": "dft", "energy_above_hull_meV_per_atom": 16}, "notes_on_the_results": {"notes": ["By their coarse meshes of k-points, the list's energies can be several meV off.", "This is the lowest state found from nine collinear starts. The list's distances and energies, per Co, are from rougher runs with fewer k-points, on the structure relaxed from parallel spins. With the full k-points, and relaxed only where that promised a gain, the best other state of short period lies 18.9 meV per Co higher. An order that turns over less often, as with two layers up and two down, or unevenly, as with one spin in four, lies closer to parallel spins, at +16.6 meV per Co with the full k-points, but isn't counted as the best other state. The list leaves out further states, from +56 up."]}}